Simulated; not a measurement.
{"formula": "Li5AlS4", "space_group": "Pmmn", "property": "spin–orbit splittings at the band edges", "method": {"name": "r²SCAN with spin–orbit coupling", "program": "dft", "known_error": "In our tests on 11 semiconductors with no atom heavier than tellurium, r²SCAN's split-off energies were typically 5% under the measured ones (in Carrier and Wei, arXiv:cond-mat/0403409), while its gaps are usually too narrow, and its spin splittings have had only one test against measurement (Sakano et al., arXiv:1205.3005)."}, "notes": ["The bands, and so the gap, were made self-consistent with spin–orbit coupling, with no atom moved.", "The crystal has an inversion, which with time reversal keeps every level twofold, so no band's spins are split.", "The remaining notes are on the crystal's structure and ground state.", "The gap in r²SCAN is typically 20 to 30% too narrow, by our tests."], "caution": "Some of these results are doubtful; see the notes after them.", "values": {"r²SCAN_gap_without_the_coupling_eV": 4.19, "r²SCAN_gap_with_the_coupling_eV": 4.18, "valence_top_at": "Γ", "conduction_bottom_at": "Γ", "valence_spin_splitting_meV": 0, "valence_spin_splitting_coefficient_α_eV_Å": 0, "conduction_spin_splitting_meV": 0, "conduction_spin_splitting_coefficient_α_eV_Å": 0}, "structure": {"origin_choice": 2, "cell": {"a": 7.789, "b": 7.933, "c": 5.795}, "sites": [["Li", "2a", 0.25, 0.25, 0.201], ["Li", "8g", 0.0093, 0.5402, 0.2531], ["Al", "2b", 0.25, 0.75, 0.7692], ["S", "4e", 0.25, 0.5121, 0.9817], ["S", "4f", 0.5064, 0.25, 0.4404]], "relaxed_in": "r²SCAN", "starting_structure": "a guess, made by putting other elements into another crystal's structure, and relaxing or resizing it with learned potentials"}, "ground_state": {"method": "r²SCAN", "program": "dft", "energy_above_hull_meV_per_atom": 0, "magnetic_order": "none"}, "notes_on_the_results": {"notes": ["Without the coupling, the valence edge at Γ has three levels within 138 meV. With it, the second pair of levels there lies 114 meV lower than the first, and the third 175 meV lower. The closest fit to one threefold level has a split-off energy of 78 meV. That doesn't count as a value, since without the coupling another level lies only 35 meV beyond them, and may be among those pairs.", "Without the coupling, the conduction edge at Γ has three levels within 103 meV. With it, the second pair of levels there lies 100 meV higher than the first, and the third 103 meV higher. The closest fit to one threefold level has a split-off energy of 2.7 meV. That doesn't count as a value, since unrelated levels can fit so small an energy by chance."]}, "run_times": {"this_property": ["r²SCAN+SOC single point with band energies (20 atoms, 24 k-points, with a search for the band edges over many further k-points): 15 s on 16 vCPUs (Intel Xeon)."]}}